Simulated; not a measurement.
{"formula": "Cs2TiF6", "space_group": "P-3m1", "property": "large polarons", "method": {"name": "r²SCAN, by Fröhlich's model and Feynman's solution of it, from the band masses, the Born charges and the vibrations at Γ", "program": "dft", "known_error": "In our tests on six simple semiconductors and halides, the electrons' coupling lay within 20% of the value that follows from measurements in five (listed by Devreese, arXiv:cond-mat/0004497) and was half of it in CuCl (whose measured phonon we took from memory), and holes, edges of d or f bands and compounds of Pb, Bi or Po weren't tested."}, "notes": ["Masses are in electron masses, at the polar phonons' energy from each band edge, and α is the Fröhlich coupling. The model leaves out short-range forces, which can trap a carrier whatever its α.", "Here k is in the reciprocal vectors of the cell that is given.", "The remaining notes are on the crystal's structure and ground state.", "The gap of a halide in r²SCAN is typically 25 to 35% too narrow, by our tests."], "caution": "Some of these results are doubtful; see the notes after them.", "values": {"electron_frohlich_coupling": null, "electron_polaron_binding_meV": null, "electron_polaron_mass_m_e": null, "hole_frohlich_coupling": 27.4, "hole_polaron_binding_meV": null, "hole_polaron_mass_m_e": null, "mean_longitudinal_polar_phonon_meV": 32}, "structure": {"cell": {"a": 6.206, "c": 4.979}, "sites": [["Cs", "2d", "1/3", "2/3", 0.3003], ["Ti", "1a", 0, 0, 0], ["F", "6i", 0.1447, 0.8553, 0.7885]], "relaxed_in": "r²SCAN", "starting_structure": "a measured one from the Crystallography Open Database"}, "ground_state": {"method": "r²SCAN", "program": "dft", "energy_above_hull_meV_per_atom": 0, "magnetic_order": "none"}, "notes_on_the_results": {"notes": ["ε∞ is 2.36 and ε₀ is 7.09, and 1/ε∞ − 1/ε₀, as a mean over directions, is 0.283. The longitudinal polar modes that screen most lie between 15 and 80 meV. One mean stands for them only roughly.", "Electrons, at L: the conductivity mass is 17, and α uses ⟨√m⟩² = 20. Summed over the polar modes, α is 28.15, and with a mean phonon of 32 meV the length √(ħ/2mω) is 2.4 Å. The polaron is bound by 2800 meV, and its mass is 260000. By direction and band, the masses run from about 12 to 37 or more, so one mass stands for them only roughly. The polaron's binding and mass are unsure, since so strongly coupled a carrier may well trap itself and hop, which a large polaron's model doesn't describe. None of these numbers for the electrons counts as a value, since in r²SCAN another valley at a point near k = (0.01, 0, 0), or a flat stretch of the band, lies within 0.05 eV of their edge, and the model leaves that out.", "Holes, at Γ: the conductivity mass is 18, and α uses ⟨√m⟩² = 19, over 2 bands. Summed over the polar modes, α is 27.43, and with a mean phonon of 32 meV the length √(ħ/2mω) is 2.5 Å. The polaron is bound by 2640 meV, and its mass is 330000. With the band's anisotropy, the coupling is taken to add to the polaron's mass as α = 31.46 would in a round band. The bands' mixing, which is left out, would make the polaron heavier. By direction and band, the masses run from about 8.0 to 57 or more, so one mass stands for them only roughly. The polaron's binding and mass count as no value, since so strongly coupled a carrier may well trap itself and hop, which a large polaron's model doesn't describe.", "The remaining notes are on the crystal's structure and ground state.", "Learned potentials relaxed some other structures of this formula and put them higher, and DFT didn't calculate them, so one may still be lower."]}, "run_times": {"this_property": ["r²SCAN DFPT Γ-point phonons, permittivity and Born charges with their ground state (9 atoms, 80 k-points, further k-points of its own for the field's response): 9 s on 16 vCPUs (AMD EPYC).", "r²SCAN single point with band energies, 4 runs (9 atoms, 80 k-points): from 10 s (bands at 9 k-points) to 21 s (bands at 98 k-points) on 4 vCPUs (Intel Xeon), summing to 63 s.", "Together these used 6.6 vCPU-minutes."]}}